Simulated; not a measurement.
{"formula": "RbOs2O6", "space_group": "Fd-3m", "property": "the elastic constants, and the bulk, shear and Young's moduli, in a hybrid", "method": {"name": "small strains in a hybrid, starting from the crystal as relaxed in r²SCAN0", "program": "dft", "run_in": "r²SCAN0", "in_general": "The crystal is strained slightly along each independent direction, in the hybrid that relaxed it and its own magnetic order. Each cell's atoms are relaxed on a coarse k-mesh, and r²SCAN's change of stress on a fine one corrects for that, except in a magnetic or correlated insulator, or where a strain nearly closes r²SCAN's gap. The moduli are Hill's means at 0 K. The DFT code relaxes the crystal and each strained cell's atoms, and gives the stresses. Our own scripts combine them and fit the constants.", "caveats": ["Those differ slightly, which adds to the error of any difference between the runs, and can by itself fail a check."]}, "caution": "Some of these results are doubtful; see the notes after them.", "structure": {"origin_choice": 2, "cell": {"a": 10.056}, "sites": [["Rb", "8a", 0.125, 0.125, 0.125], ["Os", "16d", 0.5, 0.5, 0.5], ["O", "48f", 0.434, 0.125, 0.125]], "relaxed_in": "r²SCAN0", "starting_structure": "a measured one from the Crystallography Open Database"}, "values": {"bulk_modulus_in_GPa": null, "shear_modulus_in_GPa": null, "Young's_modulus_in_GPa": null}, "notes_on_the_results": {"notes": ["There are no reliable elastic constants in r²SCAN0. A strained cell lies 22.3 meV per atom lower than it would if its stress were linear in the strain, so the stresses give no reliable elastic constants. That can happen where a strain lets an open shell's orbitals or spins settle into another state, or where the crystal is near an instability.", "A linear fit to the stresses all the same gives, in GPa, C₁₁ = 227, C₁₂ = 104, C₄₄ = 87.8 (atoms relaxed under strains of about 2%, averaged over magnetic domains). Hill's mean of those gives a bulk modulus of 145 GPa and a shear modulus of 76.2 GPa. These numbers may be far off, and don't count as results."]}, "run_times": {"this_calculation": ["r²SCAN relaxation in a fixed cell for the elastic constants, 10 runs (36 atoms, 384 k-points, spin-polarised): from 15 min (9 steps) to 91 min (15 steps) on 16 vCPUs, summing to 6.6 h.", "r²SCAN0 relaxation in a fixed cell for the elastic constants (36 atoms, 8 k-points, spin-polarised, 5 steps): 22 min on 16 vCPUs (AMD EPYC).", "r²SCAN0 relaxation in a fixed cell for the elastic constants, 4 runs (36 atoms, 8 k-points, spin-polarised): from 2.2 min (8 steps) to 5.3 min (11 steps) on 16 vCPUs (AMD EPYC), summing to 15 min.", "r²SCAN single point for the elastic constants, 14 runs (36 atoms, spin-polarised): from 37 s (8 k-points) to 77 s (18 k-points) on 4 vCPUs (Intel Xeon), summing to 13 min.", "r²SCAN single point for the elastic constants, 4 runs (36 atoms, 18 k-points, spin-polarised): 18 to 27 s each on 16 vCPUs, summing to 87 s.", "r²SCAN single point for the elastic constants, 10 runs (36 atoms, 384 k-points, spin-polarised): 2.5 to 18 min each on 16 vCPUs, summing to 74 min.", "r²SCAN0 single point for the elastic constants, 4 runs (36 atoms, 18 k-points, spin-polarised): 65 s to 1.8 min each on 32 vCPUs (AMD EPYC), summing to 5.7 min.", "Together these used 139 vCPU-hours."]}}